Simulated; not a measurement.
{"formula": "PtSn", "space_group": "P6_3/mmc", "property": "phonon spectrum", "method": {"name": "harmonic phonons by finite displacements in r²SCAN", "program": "The DFT code for the forces and phonopy 4.13 for the interpolation, with our own scripts for the force constants and sums", "known_error": "In our tests on crystals that r²SCAN makes metals without moments, the entropy at 298 K was typically 2% from the measured one and at worst 13% too low (13 crystals), the highest optical frequency at Γ, without any longitudinal shift, typically 4% and at worst 14% (14), and the zone's boundary wasn't tested."}, "notes": ["The force constants are from frozen waves at 8 distinct wavevectors, on a superlattice that is at least 10 Å across.", "The electrons are smeared by 0.15 eV, which weakens any anomaly that comes from the Fermi surface.", "The sums over the modes are given whether or not the crystal survives to each temperature, and leave out anharmonicity, thermal expansion and the electrons' part.", "The k-points can move a metal's low modes far: in our tests a denser mesh raised one by half in one metal, and made a large imaginary one real in another.", "An instability that the Fermi surface causes between the calculated wavevectors could be missed, as could a weak one to a uniform strain.", "The Debye temperature is that of a Debye spectrum with the same mean frequency, and can lie far from the usual one, which rests on the sound waves.", "The dispersion's lines are in the reciprocal axes of the conventional cell, and run from Γ up to the wave that doubles the primitive cell. A point with * is interpolated, which is least sure for the lowest branches, and can make a real mode imaginary.", "The values leave out spin–orbit coupling."], "structure": {"cell": {"a": 4.138, "c": 5.475}, "sites": [["Pt", "2a", 0, 0, 0], ["Sn", "2c", "1/3", "2/3", 0.25]], "relaxed_in": "r²SCAN", "starting_structure": "a measured one from the Crystallography Open Database"}, "values": {"has_imaginary_modes": false, "highest_frequency_cm-1": 201, "optical_frequencies_at_gamma_cm-1": [74, 74, 118, 140, 140, 146, 161, 161, 188], "frequencies_at_zone_boundary_cm-1": {"M": [52, 56, 77, 80, 103, 112, 120, 137, 138, 164, 170, 201], "A": [57, 57, 57, 57, 113, 113, 150, 150, 150, 150, 152, 152], "L": [64, 64, 82, 82, 109, 109, 136, 136, 152, 152, 176, 176]}, "dispersion_cm-1": {"(ζ, 0, 0)": {"ζ = 0": [0, 0, 0, 74, 74, 118, 140, 140, 146, 161, 161, 188], "ζ = 1/8*": [17, 25, 43, 74, 76, 117, 136, 139, 144, 162, 163, 190], "ζ = 1/4": [33, 46, 72, 77, 78, 115, 128, 138, 141, 163, 166, 196], "ζ = 3/8*": [47, 56, 73, 80, 97, 113, 122, 137, 138, 164, 169, 200], "ζ = 1/2": [52, 56, 77, 80, 103, 112, 120, 137, 138, 164, 170, 201]}, "(ζ, ζ, 0)": {"ζ = 0": [0, 0, 0, 74, 74, 118, 140, 140, 146, 161, 161, 188], "ζ = 1/6*": [41, 51, 70, 77, 84, 116, 122, 140, 143, 162, 167, 197], "ζ = 1/4": [60, 61, 64, 76, 95, 110, 121, 136, 151, 161, 172, 200], "ζ = 1/3*": [58, 58, 75, 84, 84, 106, 130, 130, 158, 158, 174, 201], "ζ = 1/2": [52, 56, 77, 80, 103, 112, 120, 137, 138, 164, 170, 201]}, "(0, 0, ζ)": {"ζ = 0": [0, 0, 0, 74, 74, 118, 140, 140, 146, 161, 161, 188], "ζ = 1/8*": [16, 16, 35, 74, 74, 120, 141, 141, 144, 160, 160, 185], "ζ = 1/4*": [31, 31, 67, 71, 71, 127, 137, 143, 143, 158, 158, 178], "ζ = 3/8*": [45, 45, 65, 65, 93, 127, 138, 146, 146, 155, 155, 167], "ζ = 1/2": [57, 57, 57, 57, 113, 113, 150, 150, 150, 150, 152, 152]}}, "density_of_states": {"bin_width_cm-1": 20, "percent_of_modes": [0, 2, 9, 20, 7, 12, 16, 13, 15, 6, 0]}, "mean_frequency_cm-1": 116, "mean_frequency_by_element_cm-1": {"Pt": 103, "Sn": 130}, "debye_temperature_of_the_mean_frequency_K": 223, "widest_gap_cm-1": 0, "zero_point_energy_meV_per_atom": 21.6, "vibrational_free_energy_meV_per_atom": {"50 K": 21, "100 K": 14, "200 K": -12, "298 K": -50, "600 K": -211, "1000 K": -484}, "vibrational_entropy_J_per_K_mol_atoms": {"50 K": 6.3, "100 K": 17.2, "200 K": 32.3, "298 K": 41.9, "600 K": 59.0, "1000 K": 71.7}, "isochoric_heat_capacity_J_per_K_mol_atoms": {"50 K": 11.4, "100 K": 19.5, "200 K": 23.4, "298 K": 24.2, "600 K": 24.8, "1000 K": 24.9}, "isochoric_specific_heat_at_298_K_J_per_g_K": 0.154, "mean_on_site_force_constant_N_per_m": {"Pt": 146, "Sn": 128}, "rms_displacement_along_one_axis_at_298_K_Å": {"Pt": 0.082, "Sn": 0.081}, "rms_displacement_along_one_axis_at_0_K_Å": {"Pt": 0.032, "Sn": 0.036}, "rms_displacement_by_axis_at_298_K_Å": {"Pt": {"c": 0.062, "perpendicular to c": 0.09}, "Sn": {"c": 0.086, "perpendicular to c": 0.078}}}, "measured": ["Measured: heat capacity 50.2 J/(mol K) (298.15 K)."], "ground_state": {"method": "r²SCAN", "program": "dft", "energy_above_hull_meV_per_atom": 0, "magnetic_order": "none"}, "notes_on_the_results": {"notes": ["The zone's boundary is listed only where a wave doubles the cell. The softest mode there has 69% of its kinetic energy on Pt and 31% on Sn, and moves the atoms mostly perpendicular to c. Pt moves furthest.", "The spectrum has no gap wider than 6 cm⁻¹."]}, "run_times": {"this_property": ["r²SCAN single point (4 atoms, 2,304 k-points): 16 s on 4 vCPUs (Intel Xeon).", "r²SCAN single point, 18 runs: from 17 s (4 atoms, 2,304 k-points) to 3.1 min (16 atoms, 576 k-points) on 16 vCPUs, summing to 20 min.", "phonopy, phonon spectrum and thermal properties from given force constants (4 atoms): 2 s on 4 vCPUs (AMD EPYC).", "phonopy, phonon density of states from given force constants (4 atoms): 2 s on 4 vCPUs (AMD EPYC).", "phonopy, phonon dispersion from given force constants (4 atoms): 2 s on 4 vCPUs (AMD EPYC).", "Together these used 5.4 vCPU-hours."]}}